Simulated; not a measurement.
{"formula": "Y5In2Bi", "space_group": "I4/mcm", "property": "orbital make-up of the electronic states", "method": {"name": "r²SCAN, with Löwdin's projections of the states", "program": "our DFT code", "known_error": "In our tests on 61 crystals, our DFT code and VASP agreed within 0.05 eV on a centre and 1 point on a share nine times in ten, but another choice of orbitals often changes a share by 10 to 60% of itself, and typically moves a centre by 0.1 eV, or by 0.3 for an early metal's d and 0.7 for a metal's p."}, "notes": ["Our DFT code projects the states on free atoms' orbitals, made orthogonal by Löwdin's method, and our own script averages over energy, so counts and shares are approximate.", "A shell's centre is the mean energy of the middle 80% of its filled states, over all its element's atoms, and its marks are the means around their 10% and 90% points. Its count includes its share of the bonds, so a formally empty shell has one too.", "Energies are from the Fermi level, and states are counted down to −17 eV. A shell may have gaps between its marks, so its centre is a mean and needn't be a level. Weight in a distant band can pull a mark far out, and the centre too.", "Densities of states are of both spins, and are converged to about 5%, except beside narrow peaks and in dips. Those at the Fermi level are averaged over about 0.1 eV, so beside a steep edge they take in its tail.", "The rest of the states lies in shells that aren't named, such as most elements' outer s, or in no orbital, as between the atoms. Most metals' empty p shells aren't projected on, so their neighbours' counts and shares take in part of that weight.", "The d shell of Y is wide enough to take in part of the neighbours' states, so its weight in the filled states and at the Fermi level can be too high.", "These states are calculated without spin–orbit coupling, which would split Bi 6p and In 5p."], "caution": "The crystal's structure or ground state is in some doubt; see the notes after the results.", "values": {"filled_shells": {"Y 4d": {"electrons_per_atom": 2.0, "centre_eV": -1.53, "lower_mark_eV": -4.9, "upper_mark_eV": -0.2}, "In 5s": {"electrons_per_atom": 1.2, "centre_eV": -5.74, "lower_mark_eV": -6.9, "upper_mark_eV": -3.3}, "In 5p": {"electrons_per_atom": 2.6, "centre_eV": -1.7, "lower_mark_eV": -4.2, "upper_mark_eV": -0.6}, "Bi 6s": {"electrons_per_atom": 1.6, "centre_eV": -11.34, "lower_mark_eV": -11.4, "upper_mark_eV": -10.6}, "Bi 6p": {"electrons_per_atom": 3.8, "centre_eV": -3.01, "lower_mark_eV": -3.9, "upper_mark_eV": -1.5}}, "states_at_the_fermi_level_per_eV_per_atom": 0.69, "mean_states_per_eV_per_atom_in_ranges_from_the_fermi_level": {"−1.5 to 0 eV": 0.82, "−0.3 to 0 eV": 0.76, "0 to 0.3 eV": 0.8, "0 to 1.5 eV": 0.84}, "shares_at_the_fermi_level_percent": {"Y 4d": 85, "In 5p": 7, "Bi 6p": 1, "the rest": 7}, "states_at_the_fermi_level_per_eV_per_atom_of_its_element": {"Y 4d": 0.94, "In 5s": 0.013, "In 5p": 0.19, "Bi 6s": 0.004, "Bi 6p": 0.049}}, "structure": {"cell": {"a": 8.18, "c": 13.963}, "sites": [["Y", "4c", 0, 0, 0], ["Y", "16l", 0.1591, 0.6591, 0.149], ["In", "8h", 0.3651, 0.8651, 0], ["Bi", "4a", 0, 0, 0.25]], "relaxed_in": "r²SCAN", "starting_structure": "a calculated one from the Alexandria database"}, "ground_state": {"method": "r²SCAN", "program": "our DFT code", "energy_above_hull_meV_per_atom": 38, "magnetic_order": "ferromagnetic"}, "notes_on_the_results": {"notes": ["Within 1.5 eV of the Fermi level the density of states, per eV and atom and averaged over about 0.1 eV, is highest (1.24) at −1.00 eV. It stays above half of that from −1.68 to −0.68 eV, which reaches beyond those 1.5 eV. Within 1.5 eV of the Fermi level it is lowest (0.45) at +1.40 eV.", "The remaining notes are on the crystal's structure and ground state.", "DFT often gives a metal weak moments that the real one lacks, so this one's may not be real."]}, "run_times": {"this_property": ["Our DFT code, r²SCAN single point with density of states (16 atoms, 5×5×5 k-mesh, 10×10×10 k-mesh for the density of states, spin-polarised): 89 s on 16 vCPUs (AMD EPYC)."]}}